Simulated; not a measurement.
{"formula": "TiTa3N4", "space_group": "Pm-3m", "property": "surface energy and work function", "of": {"face": "(2 1 1)", "terminations": ["Ta2N2, with TiTaN2 at 0.89 Å beneath it as cut", "TiTaN2, with Ta2N2 at 0.89 Å beneath it as cut"]}, "method": {"name": "r²SCAN on a slab", "program": "dft", "known_error": "In our r²SCAN tests, work functions were 0.2 eV too low on average and up to 0.7 (37 faces of 16 crystals), and five elements' mean surface energies within 21% of measurement; compounds' are untested."}, "notes": ["The surface stress is rough: in our test on one face of a metal, it went from 0.8 to 1.9 N/m with the mesh and the thickness.", "The cut breaks 25.8 Ta–N (2.18 Å), 21.5 Ta–Ta (3.08 Å), 21.5 Ti–Ta (3.08 Å) and 8.6 Ti–N (2.18 Å) bonds per nm², for the two new faces together.", "The slab's two sides differ, so its energy and stress are their means, and any pair of numbers is in the order of the terminations.", "The slab is bare and stoichiometric. A learned potential (PET-OMat) chose its cut and starting positions, from which r²SCAN relaxed it, with its middle held. A reconstruction may have been missed, and no other thickness was tried.", "The values leave out spin–orbit coupling."], "caution": "Some of these results are doubtful; see the notes after them.", "values": {"mean_surface_energy_J_per_m2": 1.89, "work_function_eV": [4.4, 4.18], "mean_tensile_surface_stress_averaged_over_directions_N_per_m": 1.0, "outer_atoms_move_out_from_slab_middle_A": [{"Ta": -0.3, "N": -0.19}, {"Ti": -0.29, "Ta": -0.32, "N": -0.14}]}, "structure": {"cell": {"a": 4.361}, "sites": [["Ti", "1a", 0, 0, 0], ["Ta", "3c", 0, 0.5, 0.5], ["N", "1b", 0.5, 0.5, 0.5], ["N", "3d", 0.5, 0, 0]], "relaxed_in": "r²SCAN", "starting_structure": "an ordered model of a disordered alloy, made by putting other elements into a structure from the Materials Project or the Crystallography Open Database and relaxing it with the learned potential PET-OMat", "slab": {"atoms": 48, "thickness_A": 10.7, "surface_cell": {"a": 6.17, "b": 7.55, "gamma": 90.0}}}, "ground_state": {"method": "r²SCAN", "program": "dft", "energy_above_hull_meV_per_atom": 265, "magnetic_order": "none"}, "notes_on_the_results": {"notes": ["Relaxed in a learned potential, the crystal itself gains a little by distorting, which may have lowered this surface energy by up to 0.17 J/m².", "Another cut of this face gives 1.87 J/m², as the mean of its two sides.", "Another cut of this face gives 2.06 J/m²."]}, "run_times": {"this_property": ["The learned potential PET-OMat, first guess at the structure, which DFT may not use (8 atoms): 8 s on 4 vCPUs (AMD EPYC).", "The learned potential PET-OMat, screening and relaxations of candidate slabs, 4 runs (at most 112 atoms): from 30 s to 53 s (both of those: 1 face) on 16 vCPUs, summing to 2.8 min.", "r²SCAN relaxation in a fixed cell, 7 runs (cell with vacuum): from 46 s (40 atoms, 36 k-points, 11 steps) to 3.4 min (64 atoms, 36 k-points, 11 steps) on 16 vCPUs (AMD EPYC), summing to 14 min.", "r²SCAN single point, 7 runs (cell with vacuum): from 25 s (40 atoms, 81 k-points) to 2.1 min (64 atoms, 81 k-points) on 16 vCPUs (AMD EPYC), summing to 9.2 min.", "r²SCAN single point, 3 runs (8 atoms): from 32 s (2,106 k-points) to 67 s (2,664 k-points) on 4 vCPUs (AMD EPYC), summing to 2.5 min.", "Together these used 7.0 vCPU-hours.", "These runs were for 7 cuts of its faces together."]}}